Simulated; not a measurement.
{"material": "amorphous Si₈₄Mg₁₀P₆ oxide", "nominal_atomic_percent": {"Mg": 3.41, "O": 65.87, "P": 2.05, "Si": 28.67}, "how_its_cells_were_made": "The learned potential PET-MAD-S 1.6 cooled 6 melts of about 100 atoms (starting temperature 4100 to 4500 K) at 90 to 99 K/ps, with its pressure corrected to DFT's, to 45% of their starting temperature, and then to 300 K in a few ps. VASP, in r²SCAN+rVV10 without spin, then relaxed each glass's atoms and volume at 0 K. Springs kept the hot anions from pairing. So fast a quench leaves more disorder than a real glass has, and the composition may really crystallise or unmix.", "cells": 6, "density": {"method": "The volume that VASP's r²SCAN+rVV10 gave after the learned potential's quench.", "known_error": "It was 4% from the measured density (root mean square) in 45 oxide glasses and dense films.", "g_per_cm3": 2.32}, "thermal_conductivity": {"method": "Calculated by the harmonic theory of Allen and Feldman, in r²SCAN+rVV10 without spin, by our plane-wave PAW DFT code. That relaxed each cell's atoms again at its volume, to 0.003 eV/Å, and found its force constants by perturbation theory, at 500 eV and Γ. They were interpolated to 4×4×4 wavevectors, with the long-ranged forces of the Born charges. A mode's diffusivity sums its couplings to the others by the heat flux, and we gave that sum's delta function a Gaussian's standard deviation of 1.5 meV, which is four spacings of the lower half of the modes. The modes have Bose–Einstein statistics, and the structure is frozen at every temperature. Anharmonicity, the long free paths of sound waves, any electrons' heat and a film's interfaces are left out.", "known_error": "It usually reads low, and it failed its check on films. For about 55 bulk oxide glasses at room temperature, it gave a median 0.8 of the measured value, and 0.65 to 1.1 for eight in ten. About a quarter of those were measured as diffusivities, which we multiplied by our own heat capacities. For 19 oxide and nitride films the median was 0.8 too, but that range was 0.5 to 1.6, and it predicted the changes between one laboratory's films no better than assuming none. In–Zn and In–Ga–Zn oxides read 0.45 to 0.75, and no oxide of Hf or Zr could be checked. Other temperatures are nearly unchecked, and the cold values can be much lower still, as Si₃N₄'s was at 100 K.", "numerical_tests": "In tests on three to fourteen oxide cells each, other k-points, a higher cutoff or HSE06 moved the value at 300 K by under 2%. Twice the atoms moved Al₂O₃'s by 2%, and SiO₂'s by −1 ± 8%. VASP's force constants, with our own sum, agreed within 3% in two cells.", "at_300_k_w_per_m_k": 0.874, "its_standard_error_over_the_cells": 0.02, "by_cell_at_300_k_w_per_m_k": {"1": 0.802, "2": 0.897, "3": 0.924, "4": 0.87, "5": 0.832, "6": 0.921}, "thermal_diffusivity_at_300_k_mm2_per_s": 0.507, "by_temperature_w_per_m_k": {"100 K": 0.43, "150 K": 0.602, "200 K": 0.722, "250 K": 0.809, "300 K": 0.874, "400 K": 0.965, "500 K": 1.02, "600 K": 1.06}}, "minimum_thermal_conductivity": {"method": "Cahill and Pohl's formula, for comparison, with the speeds of sound from Voigt's averages of VASP's r²SCAN+rVV10 elastic constants. For those a learned potential proposed how the ions follow a strain.", "known_error": "For about 75 oxides and nitrides, the value at 300 K was a median 1.0 times the measured one, and 0.7 to 1.6 for eight in ten. Such cells' Young's moduli average about a fifth under the measured ones, so the speeds are probably a tenth low.", "longitudinal_and_transverse_speeds_km_per_s": [5.62, 3.36], "at_300_k_w_per_m_k": 1.0, "at_high_temperature_w_per_m_k": 1.2}, "thermodynamics": {"method": "Our harmonic sums over the same r²SCAN+rVV10 modes of our DFT code, at constant volume.", "known_error": "They weren't checked against measurements. They leave out anharmonicity, expansion, the glass transition and the configurational entropy.", "heat_capacity_j_per_g_k": {"100 K": 0.264, "150 K": 0.417, "200 K": 0.546, "250 K": 0.654, "300 K": 0.744, "400 K": 0.882, "500 K": 0.977, "600 K": 1.04}, "vibrational_entropy_at_300_k_j_per_k_and_mole_of_atoms": 14.2, "zero_point_energy_mev_per_atom": 103.0}, "vibrations": {"method": "Our sums over the same harmonic r²SCAN+rVV10 modes and Allen–Feldman diffusivities of our DFT code, with the cells pooled. A participation ratio is 1 where all atoms share a mode's energy equally.", "known_error": "They weren't checked against measurements. In four cells of various glasses, VASP's wavenumbers agreed within about 5 cm⁻¹ (root mean square). So small a cell describes the lowest band poorly, and overstates a localised mode's participation ratio.", "columns": ["per cent of the modes", "their mean diffusivity in mm²/s", "per cent of the conductivity at 300 K", "their mean participation ratio at Γ", "per cent of the infrared intensity at Γ, by the Born charges of every cell"], "by_wavenumber_per_cm": {"0 to 100": [5.9, 0.916, 17.6, 0.48, 0.1], "100 to 200": [11.6, 0.743, 27.2, 0.48, 0.5], "200 to 300": [12.1, 0.573, 20.3, 0.46, 1.5], "300 to 400": [13.3, 0.444, 15.4, 0.48, 4.1], "400 to 500": [12.1, 0.325, 9.0, 0.45, 10.8], "500 to 600": [5.9, 0.272, 3.1, 0.38, 3.3], "600 to 700": [5.1, 0.317, 2.5, 0.37, 3.1], "700 to 800": [6.2, 0.277, 2.1, 0.3, 4.8], "800 to 900": [6.5, 0.162, 1.1, 0.22, 6.4], "900 to 1000": [3.2, 0.055, 0.1, 0.08, 10.5], "1000 to 1100": [8.0, 0.156, 0.7, 0.2, 36.7], "1100 to 1200": [7.2, 0.253, 0.7, 0.22, 13.9], "1200 to 1300": [2.8, 0.211, 0.2, 0.12, 4.1], "1300 to 1400": [0.2, 0.009, 0.0, 0.02, 0.3]}}, "dielectric_response": {"method": "Perturbation theory in r²SCAN+rVV10 by our DFT code, on a shifted 2×2×2 mesh, with the ions' part from the harmonic modes at Γ. One soft mode can dominate that part in a cell, so these are medians over every cell.", "known_error": "These weren't themselves checked against measurements. In 356 oxide cells both constants were a median 2% above those of a method in VASP, whose static constant erred by about 25% against measured oxides. That one was 1.6 to 1.8 times too high for five of nine films with much La or Zr, and only 0.4 to 0.6 of the four highest measured constants, those of Nb₂O₅, SrTa₂O₆, LaLuO₃ and a bismuth borate.", "electronic_dielectric_constant": 2.22, "static_dielectric_constant": 4.4, "mean_born_charges_e": {"Mg": 1.99, "O": -1.6, "P": 3.37, "Si": 3.18}}, "run_times": ["r²SCAN+rVV10 relaxation, perturbation theory with a field and Allen–Feldman sums in our DFT code, 6 runs (99 to 102 atoms): 398 to 447 s each on 16 vCPUs (AMD EPYC)."]}